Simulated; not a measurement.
{"formula": "CsMnICl2", "space_group": "R-3m", "property": "magnetic ground state among collinear orders", "method": {"name": "r²SCAN+U+rVV10 (U = 1.7 eV on Mn)", "program": "dft", "known_error": "On oxides and halides with a U in our tests, it told rightly whether a magnet has a net moment or is an antiferromagnet in 158 of 184, missed measured ordered moments by 0.3 μB on average, and gave an order to 10 of 11 that really have none. Its competing phases and elements may have used any of our builds. Put on one zero, their energies agreed within 0.13 meV per atom in nine of ten, but about one magnetic run in fifty ended in another state."}, "notes": ["The moments are spins alone, and a site's is that within a sphere whose radius is about 0.4 of its atom's shortest bond.", "A label such as Mn1 counts that element's sites, in the structure's order.", "The values with spin–orbit coupling rest on a further run, with no atom moved and the spins started along c. All the others leave it out.", "In our tests on five chlorides and bromides, the gap in r²SCAN with a U was up to 1.5 eV too narrow.", "With spin–orbit coupling a gap in r²SCAN+U+rVV10 is usually too narrow, so it needn't be nearer the real one than the gap without."], "caution": "Some of these results are doubtful; see the notes after them.", "values": {"magnetic_order": "antiferromagnetic", "kind_of_order_is_decided_in_this_method": true, "net_moment_μB_per_formula_unit": 0.0, "site_moments_μB": {"Mn1": [4.48, -4.48], "Mn2": [4.43, -4.43]}, "with_spin_orbit": {"sizes_of_spin_moments_μB": {"Mn": 4.44}}, "without_it_on_the_same_k_points": {"sizes_of_spin_moments_μB": {"Mn": 4.45}}, "list_of_orders": [{"order": "the ground state's order (spins opposed in all of the Mn1–Mn2 pairs at 3.08 Å and all of the Mn2–Mn2 pairs at 5.68 Å)", "energy_meV_per_magnetic_atom": -32}, {"order": "spins opposed in all of the Mn1–Mn2 pairs at 3.08 Å and 2/3 of the Mn2–Mn2 pairs at 5.68 Å", "energy_meV_per_magnetic_atom": -29}, {"order": "spins opposed in all of the Mn1–Mn2 pairs at 3.08 Å and 1/3 of the Mn2–Mn2 pairs at 5.68 Å", "energy_meV_per_magnetic_atom": -25}, {"order": "parallel spins", "energy_meV_per_magnetic_atom": 0}]}, "structure": {"cell": {"a": 7.773, "c": 28.723}, "sites": [["Cs", "3a", 0, 0, 0], ["Cs", "6c", 0, 0, 0.2146], ["Mn", "3b", 0, 0, 0.5], ["Mn", "6c", 0, 0, 0.3939], ["I", "9e", 0.5, 0, 0], ["Cl", "18h", 0.1508, 0.8492, 0.5533]], "relaxed_in": "r²SCAN+U+rVV10 (U = 1.7 eV on Mn)", "starting_structure": "a calculated one, made by putting other elements into a structure from the Materials Project or the Crystallography Open Database and relaxing it with the learned potential PET-OMat"}, "ground_state": {"method": "r²SCAN+U+rVV10", "program": "dft", "energy_above_hull_meV_per_atom": 53}, "notes_on_the_results": {"notes": ["By their coarse meshes of k-points, the list's energies can be several meV off.", "Spins are opposed in all of the Mn1–Mn2 pairs at 3.05 Å. The spins form alternating (001) layers, 3.0 to 3.5 Å apart. The pairs that I bridges at over 140° are Mn–I–Mn at 5.68 Å (180°), all opposed.", "This is the lowest state found from ten collinear starts. The list's distances and energies, per Mn, are from rougher runs with fewer k-points, on the structure relaxed from parallel spins. With the two compared states relaxed and with the full k-points, this state lies 34 meV per Mn below parallel spins. The list leaves out further states, from −23 up.", "The ground state's band edges weren't searched for again with spin–orbit coupling, so its gap with that may be too wide."]}}